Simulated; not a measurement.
{"formula": "CaSn3Te4", "space_group": "I4/mmm", "property": "orbital make-up of the electronic states", "method": {"name": "r²SCAN+rVV10, with Löwdin's projections of the states", "program": "our DFT code", "known_error": "In our tests on 61 crystals, our DFT code and VASP agreed within 0.05 eV on a centre and 1 point on a share nine times in ten, but another choice of orbitals often changes a share by 10 to 60% of itself, and typically moves a centre by 0.1 eV, or by 0.3 for an early metal's d and 0.7 for a metal's p."}, "notes": ["Our DFT code projects the states on free atoms' orbitals, made orthogonal by Löwdin's method, and our own script averages over energy, so counts and shares are approximate.", "A shell's centre is the mean energy of the middle 80% of its filled states, over all its element's atoms, and its marks are the means around their 10% and 90% points. Its count includes its share of the bonds, so a formally empty shell has one too.", "Energies are from the valence-band top, and states are counted down to −17 eV. A shell may have gaps between its marks, so its centre is a mean and needn't be a level. Weight in a distant band can pull a mark far out, and the centre too.", "The shares of the highest filled and the lowest empty state are means over any states that are degenerate with them. Those within 0.3 eV can differ, since a flatter band nearby can outweigh that state.", "The rest of the states lies in shells that aren't named, such as most elements' outer s, or in no orbital, as between the atoms. Most metals' empty p shells aren't projected on, so their neighbours' counts and shares take in part of that weight.", "The empty d shell of Ca is projected on for the shares, and not for the counts.", "The d shell of Ca is wide enough to take in part of the neighbours' states, so its weight in the filled states can be too high.", "These states are calculated without spin–orbit coupling, which would split Sn 5p and Te 5p, and could mix or swap the make-up of the band edges.", "The remaining notes are on the crystal's structure and ground state.", "With spin–orbit coupling a gap in r²SCAN+rVV10 is usually too narrow, so it needn't be nearer the real one than the gap without."], "caution": "Some of these results are doubtful; see the notes after them.", "structure": {"cell": {"a": 6.34, "c": 12.72}, "sites": [["Ca", "2a", 0, 0, 0], ["Sn", "2b", 0, 0, 0.5], ["Sn", "4d", 0, 0.5, 0.25], ["Te", "4c", 0, 0.5, 0], ["Te", "4e", 0, 0, 0.2502]], "relaxed_in": "r²SCAN+rVV10", "starting_structure": "a calculated one from the Open Quantum Materials Database"}, "values": {"filled_shells": {"Sn 5s": {"electrons_per_atom": 1.9, "centre_eV": -6.59, "lower_mark_eV": -9.7, "upper_mark_eV": -1.3}, "Sn 5p": {"electrons_per_atom": 1.9, "centre_eV": null, "lower_mark_eV": null, "upper_mark_eV": -1.8}, "Te 5s": {"electrons_per_atom": 1.8, "centre_eV": -11.7, "lower_mark_eV": -12.4, "upper_mark_eV": -8.7}, "Te 5p": {"electrons_per_atom": 4.6, "centre_eV": -3.06, "lower_mark_eV": -5.9, "upper_mark_eV": -1.4}}, "shares_within_0.3_eV_of_the_valence_band_top_percent": {"Te 5p": 39, "Sn 5s": 28, "Sn 5p": 18, "Ca 3d": 7, "Te 5s": 4, "the rest": 3}, "shares_within_0.3_eV_of_the_conduction_band_bottom_percent": {"Sn 5p": 83, "Te 5s": 10, "Te 5p": 2, "the rest": 4}, "shares_of_the_highest_filled_state_percent": {"Te 5p": 50, "Sn 5s": 38, "Ca 3d": 11, "the rest": 2}, "shares_of_the_lowest_empty_state_percent": {"Sn 5p": 77, "Te 5s": 19, "the rest": 4}}, "ground_state": {"method": "r²SCAN+rVV10", "program": "our DFT code", "energy_above_hull_meV_per_atom": 14, "magnetic_order": "none"}, "notes_on_the_results": {"notes": ["Part of Sn 5p lies far down, among the s bands, which pull its lower mark down to −11.0 eV, and can pull its centre too, which comes out at −4.25 eV, so neither is given as a value.", "At the valence-band top the band is so light that few k-points lie near it, so the shares within 0.3 eV of it may be off by 10 points.", "The remaining notes are on the crystal's structure and ground state.", "The crystal's relaxation began in space group Cmcm with 16 atoms in the primitive cell, and ended within 0.03 Å of the higher symmetry of space group I4/mmm.", "In r²SCAN+rVV10, a gap as narrow as this crystal's is often half the real one, or less."]}, "run_times": {"this_property": ["Our DFT code, r²SCAN+rVV10 single point with density of states, 2 runs (16 atoms, 75 k-points, 405-point k-mesh for the density of states): 48 s each on 16 vCPUs (AMD EPYC).", "Of these, the runs added for the analysis of the shells (methods run: r²SCAN+rVV10) used 13 vCPU-minutes.", "Of these, the runs added for the analysis of the band edges (methods run: r²SCAN+rVV10) used 13 vCPU-minutes.", "A calculation may also rest on runs that weren't added for it."]}}